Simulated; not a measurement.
{"material": "amorphous Ta₀.₈Sr₀.₂O₂.₂ on GaN", "family": "amorphous insulators on GaN and silicon carbide", "design": {"channel": "GaN", "host": "Ta", "guest": "Sr", "share": 0.2, "nitrogen": 0}, "what": "one periodic stack of amorphous Ta₀.₈Sr₀.₂O₂.₂ and GaN(0001), with two interfaces", "formula": "Ga120Sr6Ta24H18N120O75", "method": "Quenched from the melt with the learned potential PET-MAD, and partly relaxed in r²SCAN with the channel's inner planes held. The barriers use this stack's line-up, HSE06 edges for the channel, and dielectric-dependent PBE0 edges for the vibrating glass. The channel is two mirrored halves, whose backs are capped with hydrogen and face each other across a gap.", "check_against_measurements": {"summary": "Barriers for holes were compared with 18 photoemission values from three groups, mostly of simple oxides on GaN. A change of insulator within one group's values was 0.63 eV off, against 1.03 eV for predicting no change, but among the metal oxides alone it was hardly better than predicting no change. Barriers for electrons failed the same check (1.6 eV off, no better than no change), and oxynitrides, the interface's own dipole and the other properties are unchecked.", "properties": {"barrier for holes": {"bar": "missed, with an error in a change of 0.63 eV, where 0.5 was allowed and predicting no change gives 1.03", "least_change_taken_as_resolved": "0.65 eV"}}, "failed": {"barrier for electrons": "an error in a change of 1.63 eV, against a bar of 0.50 and 1.60 for predicting no change"}}, "known_limit": "Against 12 measured cases on GaN and SiC, ten of this method's conduction edges were within about 0.8 eV, as often high as low. MgO's was about 3 eV too low, and that of an oxide of Al and Ti 1.5 eV too high. So a change in the barrier for electrons between insulators was no better than predicting none.", "caveats": ["By our own rule, a cell is partly crystallised if its cations' strongest Bragg peak is over half a perfect crystal's. Glassy ones have 0.15 to 0.4 of it, and some lie between.", "The hybrid's gaps of these glasses can miss those of real films by about 2 eV either way. Silica's is 9.9 eV against a measured 8.9 (Afanas'ev and Stesmans, 2000), and MgO's barriers on GaN are 2.3 eV for holes and 0.1 for electrons, against a measured 1.2 and 2.8 (Supardan and colleagues, 2019)."], "against_photoemission": "This very pair wasn't compared. In the check's Ta₂O₅ on GaN, the insulator's conduction edge over the channel's valence edge is 0.78 eV above one group's measured value, and the barrier for holes is 0.44 eV above one group's measured value. This design may miss by another amount.", "quench_ps": 13.8, "partly_crystallised": false, "strongest_bragg_peak_of_the_cations": 0.263, "barriers_ev": {"electrons": 2.05, "holes": 0.696}, "r2scan_gap_at_one_k_point_ev": 2.189, "largest_force_left_ev_angstrom": 0.105, "structure_from_learned_potential": {"lattice_angstrom": [[9.567, 5.524, 0.0], [-9.567, 5.524, 0.0], [0.0, 0.0, 46.859]], "sites_fractional": [["Ga", 0.9989, 0.498, 0.5982], ["Ga", 0.1707, 0.84, 0.5962], ["Ga", 0.0019, 0.0023, 0.599], ["Ga", 0.1648, 0.3299, 0.5989], ["Ga", 0.3342, 0.6681, 0.5912], ["Ga", 0.3308, 0.1652, 0.5979], ["Ga", 0.5005, 0.4998, 0.6006], ["Ga", 0.6726, 0.8361, 0.6001], ["Ga", 0.5012, 0.0028, 0.599], ["Ga", 0.6637, 0.3356, 0.6003], ["Ga", 0.8328, 0.6666, 0.5968], ["Ga", 0.8338, 0.164, 0.6005], ["N", 0.1666, 0.6681, 0.5843], ["N", 0.3366, 0.0024, 0.5838], ["N", 0.167, 0.1668, 0.584], ["N", 0.3331, 0.4998, 0.5857], ["N", 0.5033, 0.8356, 0.5857], ["N", 0.4967, 0.3334, 0.5853], ["N", 0.6647, 0.6659, 0.5856], ["N", 0.8347, 0.0001, 0.5845], ["N", 0.6684, 0.1697, 0.5866], ["N", 0.8324, 0.4978, 0.5849], ["N", 0.001, 0.8352, 0.5843], ["N", 0.9996, 0.3328, 0.5858], ["Ga", 0.1649, 0.6666, 0.5422], ["Ga", 0.3342, 0.001, 0.5427], ["Ga", 0.1665, 0.166, 0.5431], ["Ga", 0.3335, 0.4976, 0.543], ["Ga", 0.5029, 0.8359, 0.5429], ["Ga", 0.4998, 0.3332, 0.5438], ["Ga", 0.6659, 0.6666, 0.5437], ["Ga", 0.834, 0.0004, 0.5436], ["Ga", 0.6678, 0.168, 0.5443], ["Ga", 0.8325, 0.499, 0.5434], ["Ga", 0.9997, 0.8344, 0.543], ["Ga", 0.9995, 0.3324, 0.5438], ["N", 0.0, 0.5, 0.5297], ["N", 0.1667, 0.8333, 0.5297], ["N", 0.0, 0.0, 0.5297], ["N", 0.1667, 0.3333, 0.5297], ["N", 0.3333, 0.6667, 0.5297], ["N", 0.3333, 0.1667, 0.5297], ["N", 0.5, 0.5, 0.5297], ["N", 0.6667, 0.8333, 0.5297], ["N", 0.5, 0.0, 0.5297], ["N", 0.6667, 0.3333, 0.5297], ["N", 0.8333, 0.6667, 0.5297], ["N", 0.8333, 0.1667, 0.5297], ["Ga", 0.0, 0.5, 0.4879], ["Ga", 0.1667, 0.8333, 0.4879], ["Ga", 0.0, 0.0, 0.4879], ["Ga", 0.1667, 0.3333, 0.4879], ["Ga", 0.3333, 0.6667, 0.4879], ["Ga", 0.3333, 0.1667, 0.4879], ["Ga", 0.5, 0.5, 0.4879], ["Ga", 0.6667, 0.8333, 0.4879], ["Ga", 0.5, 0.0, 0.4879], ["Ga", 0.6667, 0.3333, 0.4879], ["Ga", 0.8333, 0.6667, 0.4879], ["Ga", 0.8333, 0.1667, 0.4879], ["N", 0.1667, 0.6667, 0.4743], ["N", 0.3333, 1.0, 0.4743], ["N", 0.1667, 0.1667, 0.4743], ["N", 0.3333, 0.5, 0.4743], ["N", 0.5, 0.8333, 0.4743], ["N", 0.5, 0.3333, 0.4743], ["N", 0.6667, 0.6667, 0.4743], ["N", 0.8333, 1.0, 0.4743], ["N", 0.6667, 0.1667, 0.4743], ["N", 0.8333, 0.5, 0.4743], ["N", 0.0, 0.8333, 0.4743], ["N", 1.0, 0.3333, 0.4743], ["Ga", 0.1667, 0.6667, 0.4325], ["Ga", 0.3333, 1.0, 0.4325], ["Ga", 0.1667, 0.1667, 0.4325], ["Ga", 0.3333, 0.5, 0.4325], ["Ga", 0.5, 0.8333, 0.4325], ["Ga", 0.5, 0.3333, 0.4325], ["Ga", 0.6667, 0.6667, 0.4325], ["Ga", 0.8333, 1.0, 0.4325], ["Ga", 0.6667, 0.1667, 0.4325], ["Ga", 0.8333, 0.5, 0.4325], ["Ga", 0.0, 0.8333, 0.4325], ["Ga", 1.0, 0.3333, 0.4325], ["N", 0.0, 0.5, 0.4188], ["N", 0.1667, 0.8333, 0.4188], ["N", 0.0, 0.0, 0.4188], ["N", 0.1667, 0.3333, 0.4188], ["N", 0.3333, 0.6667, 0.4188], ["N", 0.3333, 0.1667, 0.4188], ["N", 0.5, 0.5, 0.4188], ["N", 0.6667, 0.8333, 0.4188], ["N", 0.5, 0.0, 0.4188], ["N", 0.6667, 0.3333, 0.4188], ["N", 0.8333, 0.6667, 0.4188], ["N", 0.8333, 0.1667, 0.4188], ["Ga", 0.0, 0.5, 0.3771], ["Ga", 0.1667, 0.8333, 0.3771], ["Ga", 0.0, 0.0, 0.3771], ["Ga", 0.1667, 0.3333, 0.3771], ["Ga", 0.3333, 0.6667, 0.3771], ["Ga", 0.3333, 0.1667, 0.3771], ["Ga", 0.5, 0.5, 0.3771], ["Ga", 0.6667, 0.8333, 0.3771], ["Ga", 0.5, 0.0, 0.3771], ["Ga", 0.6667, 0.3333, 0.3771], ["Ga", 0.8333, 0.6667, 0.3771], ["Ga", 0.8333, 0.1667, 0.3771], ["N", 0.1667, 0.6667, 0.3634], ["N", 0.3333, 1.0, 0.3634], ["N", 0.1667, 0.1667, 0.3634], ["N", 0.3333, 0.5, 0.3634], ["N", 0.5, 0.8333, 0.3634], ["N", 0.5, 0.3333, 0.3634], ["N", 0.6667, 0.6667, 0.3634], ["N", 0.8333, 1.0, 0.3634], ["N", 0.6667, 0.1667, 0.3634], ["N", 0.8333, 0.5, 0.3634], ["N", 0.0, 0.8333, 0.3634], ["N", 1.0, 0.3333, 0.3634], ["H", 0.3333, 1.0, 0.3416], ["H", 0.1667, 0.1667, 0.3416], ["H", 0.3333, 0.5, 0.3416], ["H", 0.5, 0.8333, 0.3416], ["H", 0.6667, 0.6667, 0.3416], ["H", 0.6667, 0.1667, 0.3416], ["H", 0.8333, 0.5, 0.3416], ["H", 0.0, 0.8333, 0.3416], ["H", 1.0, 0.3333, 0.3416], ["Ga", 0.0006, 0.5088, 0.9999], ["Ga", 0.1666, 0.8422, 1.0], ["Ga", 0.0016, 0.0045, 0.0049], ["Ga", 0.1615, 0.3351, 0.9976], ["Ga", 0.3329, 0.6748, 0.9976], ["Ga", 0.334, 0.1714, 0.0013], ["Ga", 0.5008, 0.5051, 0.0009], ["Ga", 0.6633, 0.8386, 0.9987], ["Ga", 0.5009, 0.0054, 0.9997], ["Ga", 0.6676, 0.338, 0.0], ["Ga", 0.8334, 0.6776, 0.9996], ["Ga", 0.8322, 0.1693, 0.0006], ["N", 0.169, 0.6749, 0.0135], ["N", 0.3349, 0.0042, 0.014], ["N", 0.1702, 0.1765, 0.0145], ["N", 0.3297, 0.5041, 0.0113], ["N", 0.4983, 0.8377, 0.0132], ["N", 0.5019, 0.3387, 0.0138], ["N", 0.666, 0.6743, 0.0141], ["N", 0.8301, 0.0019, 0.014], ["N", 0.666, 0.1702, 0.0141], ["N", 0.8323, 0.5081, 0.0127], ["N", 0.0006, 0.8352, 0.0153], ["N", 0.9981, 0.3389, 0.013], ["Ga", 0.1677, 0.6681, 0.055], ["Ga", 0.3336, 0.9999, 0.0554], ["Ga", 0.1683, 0.1693, 0.0558], ["Ga", 0.3323, 0.5007, 0.0542], ["Ga", 0.4996, 0.8335, 0.0549], ["Ga", 0.5008, 0.3342, 0.0554], ["Ga", 0.6672, 0.6683, 0.0553], ["Ga", 0.8314, 0.9995, 0.0557], ["Ga", 0.6663, 0.1668, 0.0554], ["Ga", 0.8334, 0.5013, 0.0548], ["Ga", 0.0002, 0.8322, 0.0562], ["Ga", 0.0001, 0.3342, 0.0549], ["N", 0.0, 0.5, 0.0691], ["N", 0.1667, 0.8333, 0.0691], ["N", 0.0, 0.0, 0.0691], ["N", 0.1667, 0.3333, 0.0691], ["N", 0.3333, 0.6667, 0.0691], ["N", 0.3333, 0.1667, 0.0691], ["N", 0.5, 0.5, 0.0691], ["N", 0.6667, 0.8333, 0.0691], ["N", 0.5, 0.0, 0.0691], ["N", 0.6667, 0.3333, 0.0691], ["N", 0.8333, 0.6667, 0.0691], ["N", 0.8333, 0.1667, 0.0691], ["Ga", 0.0, 0.5, 0.1109], ["Ga", 0.1667, 0.8333, 0.1109], ["Ga", 0.0, 0.0, 0.1109], ["Ga", 0.1667, 0.3333, 0.1109], ["Ga", 0.3333, 0.6667, 0.1109], ["Ga", 0.3333, 0.1667, 0.1109], ["Ga", 0.5, 0.5, 0.1109], ["Ga", 0.6667, 0.8333, 0.1109], ["Ga", 0.5, 0.0, 0.1109], ["Ga", 0.6667, 0.3333, 0.1109], ["Ga", 0.8333, 0.6667, 0.1109], ["Ga", 0.8333, 0.1667, 0.1109], ["N", 0.1667, 0.6667, 0.1245], ["N", 0.3333, 1.0, 0.1245], ["N", 0.1667, 0.1667, 0.1245], ["N", 0.3333, 0.5, 0.1245], ["N", 0.5, 0.8333, 0.1245], ["N", 0.5, 0.3333, 0.1245], ["N", 0.6667, 0.6667, 0.1245], ["N", 0.8333, 1.0, 0.1245], ["N", 0.6667, 0.1667, 0.1245], ["N", 0.8333, 0.5, 0.1245], ["N", 0.0, 0.8333, 0.1245], ["N", 1.0, 0.3333, 0.1245], ["Ga", 0.1667, 0.6667, 0.1663], ["Ga", 0.3333, 1.0, 0.1663], ["Ga", 0.1667, 0.1667, 0.1663], ["Ga", 0.3333, 0.5, 0.1663], ["Ga", 0.5, 0.8333, 0.1663], ["Ga", 0.5, 0.3333, 0.1663], ["Ga", 0.6667, 0.6667, 0.1663], ["Ga", 0.8333, 1.0, 0.1663], ["Ga", 0.6667, 0.1667, 0.1663], ["Ga", 0.8333, 0.5, 0.1663], ["Ga", 0.0, 0.8333, 0.1663], ["Ga", 1.0, 0.3333, 0.1663], ["N", 0.0, 0.5, 0.1799], ["N", 0.1667, 0.8333, 0.1799], ["N", 0.0, 0.0, 0.1799], ["N", 0.1667, 0.3333, 0.1799], ["N", 0.3333, 0.6667, 0.1799], ["N", 0.3333, 0.1667, 0.1799], ["N", 0.5, 0.5, 0.1799], ["N", 0.6667, 0.8333, 0.1799], ["N", 0.5, 0.0, 0.1799], ["N", 0.6667, 0.3333, 0.1799], ["N", 0.8333, 0.6667, 0.1799], ["N", 0.8333, 0.1667, 0.1799], ["Ga", 0.0, 0.5, 0.2217], ["Ga", 0.1667, 0.8333, 0.2217], ["Ga", 0.0, 0.0, 0.2217], ["Ga", 0.1667, 0.3333, 0.2217], ["Ga", 0.3333, 0.6667, 0.2217], ["Ga", 0.3333, 0.1667, 0.2217], ["Ga", 0.5, 0.5, 0.2217], ["Ga", 0.6667, 0.8333, 0.2217], ["Ga", 0.5, 0.0, 0.2217], ["Ga", 0.6667, 0.3333, 0.2217], ["Ga", 0.8333, 0.6667, 0.2217], ["Ga", 0.8333, 0.1667, 0.2217], ["N", 0.1667, 0.6667, 0.2354], ["N", 0.3333, 1.0, 0.2354], ["N", 0.1667, 0.1667, 0.2354], ["N", 0.3333, 0.5, 0.2354], ["N", 0.5, 0.8333, 0.2354], ["N", 0.5, 0.3333, 0.2354], ["N", 0.6667, 0.6667, 0.2354], ["N", 0.8333, 1.0, 0.2354], ["N", 0.6667, 0.1667, 0.2354], ["N", 0.8333, 0.5, 0.2354], ["N", 0.0, 0.8333, 0.2354], ["N", 1.0, 0.3333, 0.2354], ["H", 0.3333, 1.0, 0.2571], ["H", 0.1667, 0.1667, 0.2571], ["H", 0.3333, 0.5, 0.2571], ["H", 0.5, 0.8333, 0.2571], ["H", 0.6667, 0.6667, 0.2571], ["H", 0.6667, 0.1667, 0.2571], ["H", 0.8333, 0.5, 0.2571], ["H", 0.0, 0.8333, 0.2571], ["H", 1.0, 0.3333, 0.2571], ["O", 0.7987, 0.4734, 0.8255], ["Ta", 0.8298, 0.9995, 0.6637], ["O", 0.6465, 0.0095, 0.9138], ["O", 0.3266, 0.2031, 0.8527], ["O", 0.3414, 0.3127, 0.68], ["O", 0.1228, 0.1557, 0.8105], ["O", 0.6641, 0.5416, 0.911], ["Ta", 0.0146, 0.683, 0.6524], ["O", 0.3016, 0.3876, 0.7973], ["O", 0.6913, 0.3204, 0.9614], ["O", 0.4484, 0.6446, 0.8299], ["O", 0.1043, 0.3019, 0.8947], ["O", 0.3108, 0.8743, 0.6903], ["O", 0.6856, 0.8485, 0.6386], ["Ta", 0.1644, 0.1763, 0.663], ["O", 0.0143, 0.3432, 0.8208], ["O", 0.0216, 0.0047, 0.9671], ["Ta", 0.6951, 0.1902, 0.9372], ["Ta", 0.6533, 0.6619, 0.9374], ["O", 0.0117, 0.696, 0.6914], ["O", 0.7029, 0.6101, 0.8576], ["O", 0.1876, 0.0172, 0.9144], ["Ta", 0.1485, 0.6825, 0.9353], ["O", 0.6265, 0.8238, 0.9588], ["O", 0.905, 0.4312, 0.7721], ["Sr", 0.7636, 0.2467, 0.8065], ["O", 0.0176, 0.7364, 0.9163], ["O", 0.8336, 0.7277, 0.9611], ["O", 0.9625, 0.7078, 0.7917], ["O", 0.5353, 0.5262, 0.9625], ["O", 0.3556, 0.162, 0.9628], ["O", 0.2847, 0.9776, 0.7445], ["O", 0.47, 0.9935, 0.6374], ["O", 0.511, 0.3968, 0.8139], ["O", 0.3619, 0.1064, 0.7948], ["Sr", 0.7174, 0.9875, 0.7441], ["O", 0.4486, 0.6151, 0.7674], ["O", 0.9215, 0.1679, 0.7725], ["O", 0.52, 0.692, 0.9147], ["O", 0.1544, 0.5737, 0.9088], ["Sr", 0.0194, 0.4443, 0.868], ["O", 0.86, 0.2799, 0.9147], ["O", 0.697, 0.2043, 0.8606], ["O", 0.4952, 0.4988, 0.6398], ["Ta", 0.3223, 0.2293, 0.8145], ["Ta", 0.3493, 0.0442, 0.9344], ["O", 0.3322, 0.6009, 0.7108], ["Ta", 0.9577, 0.6013, 0.7598], ["Ta", 0.1647, 0.8758, 0.7152], ["O", 0.6928, 0.6648, 0.8001], ["Ta", 0.6694, 0.0279, 0.8677], ["O", 0.1409, 0.6863, 0.7408], ["O", 0.8419, 0.8322, 0.6805], ["O", 0.1679, 0.8696, 0.96], ["O", 0.4181, 0.8313, 0.7522], ["Ta", 0.2993, 0.6295, 0.7465], ["O", 0.6885, 0.7579, 0.7291], ["O", 0.8604, 0.672, 0.6356], ["Sr", 0.591, 0.351, 0.8688], ["O", 0.8174, 0.1529, 0.9612], ["O", 0.8485, 0.4988, 0.8854], ["O", 0.3062, 0.1338, 0.6374], ["O", 0.8316, 0.8063, 0.9121], ["O", 0.5911, 0.0898, 0.7713], ["O", 0.3321, 0.8638, 0.9196], ["O", 0.9591, 0.7674, 0.8539], ["O", 0.651, 0.5405, 0.6894], ["O", 0.0076, 0.1357, 0.6847], ["O", 0.641, 0.3613, 0.6381], ["O", 0.2169, 0.6682, 0.8509], ["Ta", 0.4929, 0.8344, 0.9288], ["O", 0.0279, 0.5522, 0.9619], ["O", 0.3475, 0.8515, 0.8073], ["O", 0.3326, 0.7128, 0.9581], ["O", 0.8373, 0.0412, 0.8634], ["O", 0.8094, 0.5665, 0.7363], ["Ta", 0.8447, 0.6591, 0.8874], ["O", 0.173, 0.8372, 0.6364], ["Ta", 0.4048, 0.9722, 0.7753], ["Ta", 0.3951, 0.7785, 0.8413], ["O", 0.1738, 0.3085, 0.637], ["O", 0.1891, 0.0144, 0.6865], ["O", 0.0194, 0.5301, 0.6374], ["O", 0.5186, 0.1681, 0.9152], ["O", 0.5125, 0.0151, 0.9589], ["Ta", 0.8295, 0.6484, 0.8239], ["O", 0.5906, 0.9585, 0.8317], ["O", 0.8332, 0.1366, 0.6385], ["O", 0.4788, 0.848, 0.8787], ["O", 0.7031, 0.9756, 0.6915], ["Ta", 0.5333, 0.3875, 0.6664], ["O", 0.495, 0.1936, 0.6809], ["O", 0.0141, 0.0196, 0.6379], ["O", 0.1267, 0.3165, 0.9586], ["Sr", 0.0706, 0.0835, 0.8681], ["Ta", 0.0822, 0.2961, 0.7905], ["Ta", 0.4934, 0.5578, 0.8013], ["O", 0.1643, 0.4571, 0.7637], ["Ta", 0.8057, 0.7138, 0.7119], ["O", 0.9897, 0.8397, 0.7307], ["Ta", 0.3665, 0.028, 0.6643], ["Ta", 0.0045, 0.9013, 0.9356], ["O", 0.9772, 0.0568, 0.919], ["Ta", 0.0069, 0.2346, 0.9273], ["Sr", 0.5352, 0.7093, 0.68]]}, "structure_after_r2scan": {"lattice_angstrom": [[9.567, 5.524, 0.0], [-9.567, 5.524, 0.0], [0.0, 0.0, 46.859]], "sites_fractional": [["Ga", 0.9992, 0.4949, 0.5983], ["Ga", 0.1708, 0.8374, 0.5965], ["Ga", 0.0022, 0.9994, 0.5991], ["Ga", 0.1652, 0.3268, 0.5997], ["Ga", 0.3342, 0.6659, 0.5915], ["Ga", 0.3311, 0.1621, 0.5982], ["Ga", 0.5009, 0.4963, 0.6009], ["Ga", 0.6728, 0.8327, 0.6002], ["Ga", 0.5013, 0.9997, 0.5989], ["Ga", 0.6641, 0.3323, 0.6002], ["Ga", 0.8335, 0.6638, 0.5972], ["Ga", 0.8336, 0.1602, 0.6012], ["N", 0.1666, 0.6657, 0.5843], ["N", 0.3365, 0.9998, 0.5838], ["N", 0.1675, 0.1644, 0.5842], ["N", 0.3333, 0.4972, 0.5861], ["N", 0.5038, 0.8328, 0.5855], ["N", 0.4971, 0.3305, 0.5853], ["N", 0.6653, 0.6627, 0.5857], ["N", 0.8351, 0.9973, 0.5847], ["N", 0.669, 0.1667, 0.5866], ["N", 0.8329, 0.4952, 0.5849], ["N", 0.0012, 0.8325, 0.5845], ["N", 1.0, 0.3294, 0.5862], ["Ga", 0.1649, 0.6665, 0.5423], ["Ga", 0.3342, 0.0009, 0.5428], ["Ga", 0.1665, 0.1658, 0.5433], ["Ga", 0.3334, 0.4971, 0.5433], ["Ga", 0.503, 0.8356, 0.543], ["Ga", 0.4997, 0.3329, 0.5439], ["Ga", 0.6662, 0.6662, 0.5439], ["Ga", 0.8341, 0.0001, 0.5438], ["Ga", 0.668, 0.1677, 0.5444], ["Ga", 0.8325, 0.4988, 0.5435], ["Ga", 0.9997, 0.8341, 0.5432], ["Ga", 0.9995, 0.3318, 0.5441], ["N", 0.0, 0.5, 0.5297], ["N", 0.1667, 0.8333, 0.5297], ["N", 0.0, 0.0, 0.5297], ["N", 0.1667, 0.3333, 0.5297], ["N", 0.3333, 0.6667, 0.5297], ["N", 0.3333, 0.1667, 0.5297], ["N", 0.5, 0.5, 0.5297], ["N", 0.6667, 0.8333, 0.5297], ["N", 0.5, 0.0, 0.5297], ["N", 0.6667, 0.3333, 0.5297], ["N", 0.8333, 0.6667, 0.5297], ["N", 0.8333, 0.1667, 0.5297], ["Ga", 0.0, 0.5, 0.4879], ["Ga", 0.1667, 0.8333, 0.4879], ["Ga", 0.0, 0.0, 0.4879], ["Ga", 0.1667, 0.3333, 0.4879], ["Ga", 0.3333, 0.6667, 0.4879], ["Ga", 0.3333, 0.1667, 0.4879], ["Ga", 0.5, 0.5, 0.4879], ["Ga", 0.6667, 0.8333, 0.4879], ["Ga", 0.5, 0.0, 0.4879], ["Ga", 0.6667, 0.3333, 0.4879], ["Ga", 0.8333, 0.6667, 0.4879], ["Ga", 0.8333, 0.1667, 0.4879], ["N", 0.1667, 0.6667, 0.4743], ["N", 0.3333, 1.0, 0.4743], ["N", 0.1667, 0.1667, 0.4743], ["N", 0.3333, 0.5, 0.4743], ["N", 0.5, 0.8333, 0.4743], ["N", 0.5, 0.3333, 0.4743], ["N", 0.6667, 0.6667, 0.4743], ["N", 0.8333, 1.0, 0.4743], ["N", 0.6667, 0.1667, 0.4743], ["N", 0.8333, 0.5, 0.4743], ["N", 0.0, 0.8333, 0.4743], ["N", 1.0, 0.3333, 0.4743], ["Ga", 0.1667, 0.6667, 0.4325], ["Ga", 0.3333, 1.0, 0.4325], ["Ga", 0.1667, 0.1667, 0.4325], ["Ga", 0.3333, 0.5, 0.4325], ["Ga", 0.5, 0.8333, 0.4325], ["Ga", 0.5, 0.3333, 0.4325], ["Ga", 0.6667, 0.6667, 0.4325], ["Ga", 0.8333, 1.0, 0.4325], ["Ga", 0.6667, 0.1667, 0.4325], ["Ga", 0.8333, 0.5, 0.4325], ["Ga", 0.0, 0.8333, 0.4325], ["Ga", 1.0, 0.3333, 0.4325], ["N", 0.0, 0.5, 0.4188], ["N", 0.1667, 0.8333, 0.4188], ["N", 0.0, 0.0, 0.4188], ["N", 0.1667, 0.3333, 0.4188], ["N", 0.3333, 0.6667, 0.4188], ["N", 0.3333, 0.1667, 0.4188], ["N", 0.5, 0.5, 0.4188], ["N", 0.6667, 0.8333, 0.4188], ["N", 0.5, 0.0, 0.4188], ["N", 0.6667, 0.3333, 0.4188], ["N", 0.8333, 0.6667, 0.4188], ["N", 0.8333, 0.1667, 0.4188], ["Ga", 0.0, 0.5, 0.3771], ["Ga", 0.1667, 0.8333, 0.3771], ["Ga", 0.0, 0.0, 0.3771], ["Ga", 0.1667, 0.3333, 0.3771], ["Ga", 0.3333, 0.6667, 0.3771], ["Ga", 0.3333, 0.1667, 0.3771], ["Ga", 0.5, 0.5, 0.3771], ["Ga", 0.6667, 0.8333, 0.3771], ["Ga", 0.5, 0.0, 0.3771], ["Ga", 0.6667, 0.3333, 0.3771], ["Ga", 0.8333, 0.6667, 0.3771], ["Ga", 0.8333, 0.1667, 0.3771], ["N", 0.1667, 0.6667, 0.3634], ["N", 0.3333, 1.0, 0.3634], ["N", 0.1667, 0.1667, 0.3634], ["N", 0.3333, 0.5, 0.3634], ["N", 0.5, 0.8333, 0.3634], ["N", 0.5, 0.3333, 0.3634], ["N", 0.6667, 0.6667, 0.3634], ["N", 0.8333, 1.0, 0.3634], ["N", 0.6667, 0.1667, 0.3634], ["N", 0.8333, 0.5, 0.3634], ["N", 0.0, 0.8333, 0.3634], ["N", 1.0, 0.3333, 0.3634], ["H", 0.3333, 1.0, 0.3416], ["H", 0.1667, 0.1667, 0.3416], ["H", 0.3333, 0.5, 0.3416], ["H", 0.5, 0.8333, 0.3416], ["H", 0.6667, 0.6667, 0.3416], ["H", 0.6667, 0.1667, 0.3416], ["H", 0.8333, 0.5, 0.3416], ["H", 0.0, 0.8333, 0.3416], ["H", 1.0, 0.3333, 0.3416], ["Ga", 0.0002, 0.5058, 0.0001], ["Ga", 0.1666, 0.8387, 0.0001], ["Ga", 0.0016, 0.0016, 0.0045], ["Ga", 0.1604, 0.3317, 0.9976], ["Ga", 0.332, 0.6713, 0.9983], ["Ga", 0.3337, 0.1683, 0.001], ["Ga", 0.5006, 0.5017, 0.0012], ["Ga", 0.6629, 0.835, 0.9988], ["Ga", 0.5001, 0.0022, 0.9999], ["Ga", 0.6676, 0.3345, 0.9996], ["Ga", 0.8329, 0.6747, 0.9998], ["Ga", 0.8312, 0.1656, 0.0003], ["N", 0.1686, 0.672, 0.0138], ["N", 0.3345, 0.0015, 0.0141], ["N", 0.1699, 0.1736, 0.0143], ["N", 0.3294, 0.5008, 0.0114], ["N", 0.4984, 0.8351, 0.0133], ["N", 0.5019, 0.3353, 0.0137], ["N", 0.6657, 0.6716, 0.0141], ["N", 0.8304, 0.9989, 0.0138], ["N", 0.6657, 0.1672, 0.0141], ["N", 0.8317, 0.505, 0.0126], ["N", 0.0006, 0.8324, 0.0153], ["N", 0.9971, 0.3357, 0.013], ["Ga", 0.1675, 0.6678, 0.0551], ["Ga", 0.3336, 0.9996, 0.0554], ["Ga", 0.1682, 0.169, 0.0557], ["Ga", 0.332, 0.5001, 0.0543], ["Ga", 0.4997, 0.8334, 0.0549], ["Ga", 0.5008, 0.3335, 0.0553], ["Ga", 0.6672, 0.6681, 0.0553], ["Ga", 0.8316, 0.9993, 0.0555], ["Ga", 0.6663, 0.1665, 0.0554], ["Ga", 0.8331, 0.5009, 0.0547], ["Ga", 0.0002, 0.8319, 0.0561], ["Ga", 0.9999, 0.3337, 0.0548], ["N", 0.0, 0.5, 0.0691], ["N", 0.1667, 0.8333, 0.0691], ["N", 0.0, 0.0, 0.0691], ["N", 0.1667, 0.3333, 0.0691], ["N", 0.3333, 0.6667, 0.0691], ["N", 0.3333, 0.1667, 0.0691], ["N", 0.5, 0.5, 0.0691], ["N", 0.6667, 0.8333, 0.0691], ["N", 0.5, 0.0, 0.0691], ["N", 0.6667, 0.3333, 0.0691], ["N", 0.8333, 0.6667, 0.0691], ["N", 0.8333, 0.1667, 0.0691], ["Ga", 0.0, 0.5, 0.1109], ["Ga", 0.1667, 0.8333, 0.1109], ["Ga", 0.0, 0.0, 0.1109], ["Ga", 0.1667, 0.3333, 0.1109], ["Ga", 0.3333, 0.6667, 0.1109], ["Ga", 0.3333, 0.1667, 0.1109], ["Ga", 0.5, 0.5, 0.1109], ["Ga", 0.6667, 0.8333, 0.1109], ["Ga", 0.5, 0.0, 0.1109], ["Ga", 0.6667, 0.3333, 0.1109], ["Ga", 0.8333, 0.6667, 0.1109], ["Ga", 0.8333, 0.1667, 0.1109], ["N", 0.1667, 0.6667, 0.1245], ["N", 0.3333, 1.0, 0.1245], ["N", 0.1667, 0.1667, 0.1245], ["N", 0.3333, 0.5, 0.1245], ["N", 0.5, 0.8333, 0.1245], ["N", 0.5, 0.3333, 0.1245], ["N", 0.6667, 0.6667, 0.1245], ["N", 0.8333, 1.0, 0.1245], ["N", 0.6667, 0.1667, 0.1245], ["N", 0.8333, 0.5, 0.1245], ["N", 0.0, 0.8333, 0.1245], ["N", 1.0, 0.3333, 0.1245], ["Ga", 0.1667, 0.6667, 0.1663], ["Ga", 0.3333, 1.0, 0.1663], ["Ga", 0.1667, 0.1667, 0.1663], ["Ga", 0.3333, 0.5, 0.1663], ["Ga", 0.5, 0.8333, 0.1663], ["Ga", 0.5, 0.3333, 0.1663], ["Ga", 0.6667, 0.6667, 0.1663], ["Ga", 0.8333, 1.0, 0.1663], ["Ga", 0.6667, 0.1667, 0.1663], ["Ga", 0.8333, 0.5, 0.1663], ["Ga", 0.0, 0.8333, 0.1663], ["Ga", 1.0, 0.3333, 0.1663], ["N", 0.0, 0.5, 0.1799], ["N", 0.1667, 0.8333, 0.1799], ["N", 0.0, 0.0, 0.1799], ["N", 0.1667, 0.3333, 0.1799], ["N", 0.3333, 0.6667, 0.1799], ["N", 0.3333, 0.1667, 0.1799], ["N", 0.5, 0.5, 0.1799], ["N", 0.6667, 0.8333, 0.1799], ["N", 0.5, 0.0, 0.1799], ["N", 0.6667, 0.3333, 0.1799], ["N", 0.8333, 0.6667, 0.1799], ["N", 0.8333, 0.1667, 0.1799], ["Ga", 0.0, 0.5, 0.2217], ["Ga", 0.1667, 0.8333, 0.2217], ["Ga", 0.0, 0.0, 0.2217], ["Ga", 0.1667, 0.3333, 0.2217], ["Ga", 0.3333, 0.6667, 0.2217], ["Ga", 0.3333, 0.1667, 0.2217], ["Ga", 0.5, 0.5, 0.2217], ["Ga", 0.6667, 0.8333, 0.2217], ["Ga", 0.5, 0.0, 0.2217], ["Ga", 0.6667, 0.3333, 0.2217], ["Ga", 0.8333, 0.6667, 0.2217], ["Ga", 0.8333, 0.1667, 0.2217], ["N", 0.1667, 0.6667, 0.2354], ["N", 0.3333, 1.0, 0.2354], ["N", 0.1667, 0.1667, 0.2354], ["N", 0.3333, 0.5, 0.2354], ["N", 0.5, 0.8333, 0.2354], ["N", 0.5, 0.3333, 0.2354], ["N", 0.6667, 0.6667, 0.2354], ["N", 0.8333, 1.0, 0.2354], ["N", 0.6667, 0.1667, 0.2354], ["N", 0.8333, 0.5, 0.2354], ["N", 0.0, 0.8333, 0.2354], ["N", 1.0, 0.3333, 0.2354], ["H", 0.3333, 1.0, 0.2571], ["H", 0.1667, 0.1667, 0.2571], ["H", 0.3333, 0.5, 0.2571], ["H", 0.5, 0.8333, 0.2571], ["H", 0.6667, 0.6667, 0.2571], ["H", 0.6667, 0.1667, 0.2571], ["H", 0.8333, 0.5, 0.2571], ["H", 0.0, 0.8333, 0.2571], ["H", 1.0, 0.3333, 0.2571], ["O", 0.8085, 0.4536, 0.827], ["Ta", 0.8306, 0.9892, 0.6639], ["O", 0.6372, 0.9948, 0.9135], ["O", 0.3209, 0.1774, 0.8534], ["O", 0.3409, 0.3018, 0.6806], ["O", 0.1244, 0.1398, 0.8121], ["O", 0.6613, 0.5283, 0.9113], ["Ta", 0.0174, 0.6762, 0.6525], ["O", 0.3091, 0.3546, 0.7919], ["O", 0.6898, 0.3098, 0.9613], ["O", 0.4425, 0.6109, 0.8301], ["O", 0.1026, 0.2896, 0.8953], ["O", 0.3103, 0.8623, 0.6896], ["O", 0.6859, 0.8383, 0.6387], ["Ta", 0.165, 0.1671, 0.6634], ["O", 0.0214, 0.3267, 0.8208], ["O", 0.0243, 0.9962, 0.9669], ["Ta", 0.6899, 0.1784, 0.9369], ["Ta", 0.6516, 0.6501, 0.937], ["O", 0.0115, 0.6847, 0.6916], ["O", 0.7027, 0.5901, 0.8571], ["O", 0.1846, 0.0069, 0.9146], ["Ta", 0.1468, 0.6733, 0.9352], ["O", 0.6248, 0.8153, 0.9591], ["O", 0.9008, 0.413, 0.7715], ["Sr", 0.7674, 0.2274, 0.807], ["O", 0.0165, 0.7272, 0.9166], ["O", 0.8322, 0.721, 0.9611], ["O", 0.9633, 0.6868, 0.7916], ["O", 0.5366, 0.5179, 0.9629], ["O", 0.3526, 0.1533, 0.9627], ["O", 0.2879, 0.9649, 0.7447], ["O", 0.4689, 0.984, 0.6371], ["O", 0.507, 0.3721, 0.8171], ["O", 0.363, 0.0752, 0.7971], ["Sr", 0.7222, 0.9759, 0.7442], ["O", 0.451, 0.6049, 0.7683], ["O", 0.9301, 0.1543, 0.7724], ["O", 0.515, 0.6778, 0.9153], ["O", 0.1519, 0.562, 0.909], ["Sr", 0.0193, 0.4339, 0.8675], ["O", 0.8556, 0.2645, 0.9145], ["O", 0.6824, 0.1816, 0.8601], ["O", 0.4948, 0.4888, 0.64], ["Ta", 0.3227, 0.2023, 0.815], ["Ta", 0.346, 0.0331, 0.9347], ["O", 0.3325, 0.5796, 0.7114], ["Ta", 0.9596, 0.5843, 0.7594], ["Ta", 0.1669, 0.8628, 0.7157], ["O", 0.6893, 0.632, 0.7995], ["Ta", 0.6598, 0.0072, 0.867], ["O", 0.1449, 0.6757, 0.7405], ["O", 0.8422, 0.8211, 0.6805], ["O", 0.171, 0.8609, 0.96], ["O", 0.4268, 0.8206, 0.7487], ["Ta", 0.3042, 0.6174, 0.7467], ["O", 0.6903, 0.7437, 0.729], ["O", 0.8628, 0.6645, 0.6358], ["Sr", 0.5828, 0.3324, 0.8701], ["O", 0.8118, 0.1397, 0.9612], ["O", 0.8458, 0.482, 0.8872], ["O", 0.3084, 0.1287, 0.6376], ["O", 0.8275, 0.7913, 0.9114], ["O", 0.5956, 0.0713, 0.7719], ["O", 0.3315, 0.8533, 0.9196], ["O", 0.9586, 0.7445, 0.8538], ["O", 0.6509, 0.527, 0.6893], ["O", 0.0078, 0.1249, 0.6852], ["O", 0.6407, 0.3503, 0.6382], ["O", 0.2169, 0.6509, 0.8492], ["Ta", 0.49, 0.8206, 0.9298], ["O", 0.027, 0.5451, 0.9621], ["O", 0.3482, 0.8136, 0.8034], ["O", 0.3304, 0.7037, 0.9588], ["O", 0.8304, 0.0257, 0.8637], ["O", 0.8112, 0.555, 0.7361], ["Ta", 0.843, 0.6425, 0.8874], ["O", 0.1743, 0.833, 0.6366], ["Ta", 0.4092, 0.9515, 0.7746], ["Ta", 0.3954, 0.7525, 0.8395], ["O", 0.1736, 0.3006, 0.6377], ["O", 0.1908, 0.0043, 0.6867], ["O", 0.0245, 0.5252, 0.6374], ["O", 0.5153, 0.1572, 0.9153], ["O", 0.5085, 0.0069, 0.9592], ["Ta", 0.8299, 0.6243, 0.8239], ["O", 0.5867, 0.9363, 0.8303], ["O", 0.8324, 0.1274, 0.639], ["O", 0.4741, 0.8267, 0.8768], ["O", 0.7038, 0.963, 0.6916], ["Ta", 0.5319, 0.375, 0.6664], ["O", 0.4957, 0.1823, 0.681], ["O", 0.015, 0.0109, 0.6381], ["O", 0.1206, 0.305, 0.959], ["Sr", 0.0681, 0.0769, 0.8677], ["Ta", 0.0903, 0.2812, 0.7904], ["Ta", 0.4913, 0.531, 0.8007], ["O", 0.1676, 0.4504, 0.7655], ["Ta", 0.8084, 0.7011, 0.7119], ["O", 0.9922, 0.8291, 0.7308], ["Ta", 0.3652, 0.0174, 0.6642], ["Ta", 0.0009, 0.8918, 0.9352], ["O", 0.9685, 0.0424, 0.9189], ["Ta", 0.0021, 0.2224, 0.9276], ["Sr", 0.5372, 0.697, 0.681]]}, "definitions": "The barrier for holes is the channel's valence edge less the insulator's, and that for electrons is the insulator's conduction edge less the channel's. By our own rule, the glass's valence edge passes over one filled level for every 20 anions, which in oxides usually puts it 0.2 to 0.7 eV under the highest, and with nitrogen can put it further. Its conduction edge passes over up to as many empty levels that are spread over fewer than ten atoms.", "run_times": ["r²SCAN and HSE06 on the channel's crystal (4 atoms): 11 s on 16 vCPUs (Intel Xeon).", "melt, quench and vibrations of the glass with PET-MAD, 6 runs (96 atoms): 1,939 to 2,238 s each on 4 vCPUs (AMD EPYC).", "r²SCAN relaxation of the glass in the DFT code, 6 runs (96 atoms): 175 to 608 s each on 16 vCPUs (AMD EPYC, Intel Xeon).", "levels of the glass in the DFT code, once with HSE06 and twice with dielectric-dependent PBE0, 6 runs (96 atoms): 215 to 542 s each on 16 vCPUs (AMD EPYC, Intel Xeon).", "melt and quench of the insulator on the channel with PET-MAD, 10 runs (273 atoms): 1,073 to 4,986 s each on 16 vCPUs (AMD EPYC).", "r²SCAN relaxation of the stack in the DFT code, 10 runs (363 atoms): 387 to 642 s each on 16 vCPUs (AMD EPYC, Intel Xeon)."]}